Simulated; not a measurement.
{"formula": "Ba2OSe", "space_group": "Cmc2_1", "property": "band gap under pressure", "method": {"name": "r²SCAN+rVV10, from cells of slightly less and more volume with the shape and atoms relaxed, at 0 K", "program": "dft", "known_error": "In our tests of r²SCAN on nine mostly stiff crystals without moments, the gap's dE/d ln V was on average 1.0 eV from the measured one and its dE/dP 7 meV per GPa, though a soft crystal's error per GPa can be many times that."}, "notes": ["The remaining notes are on the crystal's structure and ground state.", "The gap in r²SCAN+rVV10 is typically 20 to 30% too narrow, by our tests."], "caution": "Some of these results are doubtful; see the notes after them.", "structure": {"cell": {"a": 4.408, "b": 16.903, "c": 6.823}, "sites": [["Ba", "4a", 0, 0.057, 0], ["Ba", "4a", 0, 0.3303, 0.0849], ["O", "4a", 0, 0.0808, 0.6406], ["Se", "4a", 0, 0.3194, 0.6038]], "relaxed_in": "r²SCAN+rVV10", "starting_structure": "a calculated one from the Open Quantum Materials Database"}, "values": {"gap_slope_with_pressure_meV_per_GPa": -7.8, "gap_slope_with_log_volume_eV": 0.3, "least_direct_gap_slope_with_log_volume_eV": null, "hydrostatic_bulk_modulus_GPa": 38.3}, "ground_state": {"method": "r²SCAN+rVV10", "program": "dft", "energy_above_hull_meV_per_atom": 142, "band_gap_eV": 2.3, "magnetic_order": "none"}, "notes_on_the_results": {"notes": ["With 2% less and more volume (steps of 0.02 in ln V), and the shape and atoms relaxed, the pressure changes by +0.80 and −0.74 GPa, which is a bulk modulus of 38.3 GPa. Each 1% of volume changes a by 0.32%, b by 0.04% and c by 0.64%.", "The r²SCAN+rVV10 gap changes by −8 meV when squeezed and by +4 meV when stretched, so dE/d ln V is 0.30 eV and dE/dP is −7.8 meV per GPa. The two sides differ, so that slope is rough.", "The least direct gap changes by −12 meV when squeezed and by −5 meV when stretched. Those make no single slope. The squeezed side alone gives a dE/d ln V of 0.58 eV and the stretched side −0.23, and neither counts as a result.", "Its elastic constants didn't settle whether the structure is mechanically stable, and these results are for it with its symmetry kept.", "A slope of under 1 eV in the volume is within the method's error, so even its sign is unsure.", "The remaining notes are on the crystal's structure and ground state.", "Another structure of this formula, one built by analogy with a form of Ba₂OTe, in space group P4/nmm, lies 114 meV per atom below the crystal."]}, "run_times": {"this_property": ["r²SCAN+rVV10 relaxation in a fixed cell, 6 runs (8 atoms, 162 k-points): from 8 s (1 step) to 48 s (4 steps) on 16 vCPUs (Intel Xeon), summing to 2.5 min.", "r²SCAN+rVV10 single point with band energies, 3 runs (8 atoms, 48 k-points, bands at 50 k-points): 25 to 34 s each on 4 vCPUs (Intel Xeon), summing to 92 s.", "Together these used 47 vCPU-minutes."]}}